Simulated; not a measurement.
{"formula": "Ag3IrF6", "space_group": "P2_1/c", "property": "orbital make-up of the electronic states", "method": {"name": "r²SCAN, with Löwdin's projections of the states", "program": "our DFT code", "known_error": "In our tests on 61 crystals, our DFT code and VASP agreed within 0.05 eV on a centre and 1 point on a share nine times in ten, but another choice of orbitals often changes a share by 10 to 60% of itself, and typically moves a centre by 0.1 eV, or by 0.3 for an early metal's d and 0.7 for a metal's p."}, "notes": ["Our DFT code projects the states on free atoms' orbitals, made orthogonal by Löwdin's method, and our own script averages over energy, so counts and shares are approximate.", "A shell's centre is the mean energy of the middle 80% of its filled states, over all its element's atoms, and its marks are the means around their 10% and 90% points. Its count includes its share of the bonds, so a formally empty shell has one too.", "What a shell has below the lowest energy that is counted, as in the 2s bands of N, O and F, is left out, so its count can be short.", "Energies are from the valence-band top, and states are counted down to −12 eV. A shell may have gaps between its marks, so its centre is a mean and needn't be a level. Weight in a distant band can pull a mark far out, and the centre too.", "The shares of the highest filled and the lowest empty state are means over any states that are degenerate with them. Those within 0.3 eV can differ, since a flatter band nearby can outweigh that state.", "These states are calculated without spin–orbit coupling, which would split Ir 5d, and could mix or swap the make-up of the band edges.", "The remaining notes are on the crystal's structure and ground state.", "The ground state's two gaps alone don't show whether spin–orbit coupling has inverted the bands.", "r²SCAN puts Cu's and Ag's filled d levels too high, so such a compound's gap is typically 1 to 2 eV too narrow, and can close.", "With spin–orbit coupling a gap in r²SCAN is usually too narrow, unless the bands are inverted, so it needn't be nearer the real one than the gap without."], "caution": "Some of these results are doubtful; see the notes after them.", "values": {"filled_shells": {"Ag 4d": {"electrons_per_atom": 9.9, "centre_eV": -2.03, "lower_mark_eV": -3.6, "upper_mark_eV": -1.5}, "Ir 5d": {"electrons_per_atom": 7.0, "centre_eV": -1.85, "lower_mark_eV": -7.0, "upper_mark_eV": -0.1}, "F 2p": {"electrons_per_atom": 5.6, "centre_eV": -5.44, "lower_mark_eV": -7.0, "upper_mark_eV": -3.0}}, "shares_within_0.3_eV_of_the_valence_band_top_percent": {"Ir 5d": 73, "F 2p": 20, "Ag 4d": 4, "the rest": 2}, "shares_within_0.3_eV_of_the_conduction_band_bottom_percent": {"F 2p": 4, "Ir 5d": 2, "Ag 4d": 2, "the rest": 93}, "shares_of_the_highest_filled_state_percent": {"Ir 5d": 67, "F 2p": 24, "Ag 4d": 8, "the rest": 1}, "shares_of_the_lowest_empty_state_percent": {"Ir 5d": 3, "Ag 4d": 2, "F 2p": 2, "the rest": 93}}, "structure": {"cell": {"a": 5.814, "b": 6.18, "c": 9.292, "beta": 121.28}, "sites": [["Ag", "2a", 0, 0, 0], ["Ag", "4e", 0.2051, 0.0749, 0.7459], ["Ir", "2d", 0.5, 0, 0.5], ["F", "4e", 0.165, 0.1617, 0.4493], ["F", "4e", 0.2568, 0.7389, 0.4172], ["F", "4e", 0.4104, 0.062, 0.2634]], "relaxed_in": "r²SCAN", "starting_structure": "a calculated one from the Alexandria database"}, "ground_state": {"method": "r²SCAN", "program": "our DFT code", "energy_above_hull_meV_per_atom": 13, "magnetic_order": "none"}, "notes_on_the_results": {"notes": ["The rest of the states lies in shells that aren't named, such as most elements' outer s, or in no orbital, as between the atoms. At the conduction-band bottom it is so large that the named shells are a poor description. Most metals' empty p shells aren't projected on, so their neighbours' counts and shares take in part of that weight."]}, "run_times": {"this_property": ["Our DFT code, r²SCAN single point with density of states (20 atoms, 100 k-points, 630-point k-mesh for the density of states): 82 s on 16 vCPUs (Intel Xeon)."]}}